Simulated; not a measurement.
{"molecule": "LaF2", "what": "How lanthanum difluoride ionises, takes up an electron and breaks into ions, in the gas", "formula": "F2La", "about": "Each species is calculated as one molecule in vacuum, in its lowest form found. Molecules are chosen to fill series, and some have never been made.", "series": ["The ions of MF2, in the gas", "The ions of LaX2, in the gas", "The ions of LaFₙ, in the gas", "Ions by the loss of F from MF2, in the gas", "Ions by the loss of X from LaX2, in the gas", "Ions by the loss of F from LaFₙ, in the gas"], "method": {"program": "PySCF 2.15.1, with density fitting. Our own code converges most of its orbitals, by direct minimisation, moves the atoms, and does some of its sums in a faster order.", "structures": "Relaxed in ωB97X-D3(BJ) and def2-TZVP (def2-SVP on C and H past 12 atoms), with core potentials beyond Kr, and with diffuse s and p functions for an anion. Differences of its forces gave the harmonic vibrations. Hirshfeld's charges and spins rest on spherical, spin-restricted Hartree–Fock atoms in their ground configurations, with fractional fillings.", "search": "A neutral's shapes, conformers and spins were searched with the learned potential OrbMol-v2, and then with DFT. Each ion was relaxed in its likely spins, first in def2-SVP, from the neutral's structure, from forms that the potential proposed and, with up to 8 atoms, from stretched and bent ones. It's the lowest form that any start reached, even if its bonds changed. Other isomers weren't searched for, and may lie lower.", "energies": "Differences of single points on those structures, with all electrons and scalar relativity (X2C), in x2c-TZVPPall with diffuse s, p and d functions (on H, x2c-TZVPall with a diffuse s). Each electronic state is the lowest found in ωB97X-D3(BJ), and the other methods start from it. Open shells are unrestricted, and so is a singlet where that was found to lower it. The main method is ωB97M-V, whose VV10 term is added after convergence, and B2GP-PLYP is a double hybrid. Each species has the spin that is lowest in ωB97M-V, unless all three other functionals put another lower. PBE0, and r²SCAN more so, tend to spread a hole or an extra electron too widely, which makes such ions too stable. An anion counts only if it holds its electron, in ωB97M-V and at its own structure, since the energy of one that doesn't depends on the basis.", "CCSD(T)": "On BHandHLYP's determinant of the same state, in x2c-QZVPPall with diffuse s to f functions (on H, x2c-TZVPPall with diffuse s and p). The empty orbitals are cut to the natural ones with fillings over about 10⁻⁴, and MP2 adds the rest. The valence is correlated, with the outer core of groups 1 to 12 and the filled d shell of groups 13 and 14. It isn't extrapolated to a complete basis.", "shared_terms": "Every method's value includes the same spin–orbit shift, from two-component X2C with Boettger's screening, in a split-valence basis, with 30% exact and 70% non-collinear Slater exchange, whose spin part is scaled where a transition metal's spin would otherwise change. In tests that scaling itself lowered a state by up to 0.14 eV (2% of an ionisation energy), and which states had it isn't recorded. The shift can also miss much of a degenerate level's lowering, which matters most in small radicals of heavy metals. Adiabatic values and thresholds are for 0 K, with the same unscaled zero-point energies. Vertical ones have none. An affinity is positive where the anion lies below the neutral.", "neutrals_whose_search_was_refined_in_PBE0-D3(BJ)_in_dft": ["LaF2", "LaF"]}, "checks_against_measurements": ["On 24 measured vertical ionisation energies of transition metals' compounds (d⁰ and d¹⁰ halides and oxides, metallocenes and two carbonyls), ωB97M-V is off by a mean of 0.22 eV (2.3%), which passes the limit of 5% that was set beforehand, as do its trends. Its mean signed error is -0.7%, and its largest is 0.64 eV. Its differences between related molecules are 32% off, and 27 of the 30 that are clearly not zero have the right sign. The other methods' mean errors are PBE0-D3(BJ) 3.5% on 24, r²SCAN-D4 4.2% on 24, B2GP-PLYP-D3(BJ) 4.2% on 24, CCSD(T) 1.6% on 16.", "On 23 measured adiabatic ionisation energies of transition metals' compounds (small oxides, carbonyls, Cp compounds and three monofluorides), ωB97M-V is off by a mean of 0.22 eV (2.9%), which passes the limit of 5% that was set beforehand, as do its trends. Its mean signed error is -1.8%, and its largest is 0.68 eV. Its differences between related molecules are 16% off, and 37 of the 38 that are clearly not zero have the right sign. The other methods' mean errors are PBE0-D3(BJ) 2.4% on 23, r²SCAN-D4 2.7% on 23, B2GP-PLYP-D3(BJ) 7.1% on 23, CCSD(T) 1.7% on 14.", "On 36 measured adiabatic electron affinities of transition metals' compounds (mostly oxides and carbonyls, with only two halides), ωB97M-V is off by a mean of 0.20 eV (9.8%), which passes the limit of 12% that was set beforehand, as do its trends. It had no case like this one, so this counts as unchecked.", "On 14 measured vertical detachment energies (two thirds of them of metal halides' closed-shell anions), ωB97M-V is off by a mean of 0.13 eV (2.7%), but that is too few to judge. It gave no value for 1 more. Its mean signed error is -2.0%, and its largest is 0.22 eV. Its differences between related molecules are 17% off, and 5 of the 5 that are clearly not zero have the right sign. The other methods' mean errors are PBE0-D3(BJ) 11.1% on 14, r²SCAN-D4 15.0% on 14, B2GP-PLYP-D3(BJ) 5.4% on 14, CCSD(T) 1.2% on 14.", "On 16 measured thresholds of dissociative ionisation (of halomethanes, three hydrides and three carbonyls), ωB97M-V is off by a mean of 0.25 eV (2.1%), which passes the limit of 3% that was set beforehand, as do its trends. It had no case like this one, so this counts as unchecked.", "Vertical affinities and the other thresholds have no check of their own."], "check_of_the_search": "120 of these molecules, of up to 25 atoms, were drawn at random and calculated again from other starts, with twice the search. Of 63 main-group ones, 59 kept their ionisation energies and adiabatic affinity within 0.05 eV (about 0.5% of an ionisation energy), and in 1 a value changed by over 0.2 eV or only one search found the ion. Of 57 with a transition metal, 54 kept their ionisation energies and adiabatic affinity within 0.05 eV (about 0.5% of an ionisation energy), and in none a value changed by over 0.2 eV or only one search found the ion.", "check_in_a_second_code": "Psi4 1.11 repeated ωB97M-V's single points for 56 small molecules drawn at random, from its own first guess and with no search for the electronic state. Of 99 adiabatic ionisation energies and affinities, 88 agree within 0.02 eV (about 0.2% of an ionisation energy, or 1% of an affinity), and 9 differ by over 0.1 eV. In 8 of those Psi4's total energies are the higher, as they would be if it stopped in a higher state. The median difference is 0.3 meV. ", "doubts": ["Some of these results are doubtful; see the notes after them."], "ionisation": {"vertical_ionisation_energy": {"eV": {"ωB97M-V": 5.71, "PBE0-D3(BJ)": 5.87, "r²SCAN-D4": 5.8, "B2GP-PLYP-D3(BJ)": 5.83, "CCSD(T)": 5.8}, "agreement": "They agree on its sign, and span 0.16 eV (3% of ωB97M-V's).", "of_which_eV": {"spin–orbit": 0.0}}, "adiabatic_ionisation_energy": {"eV": {"ωB97M-V": 5.55, "PBE0-D3(BJ)": 5.68, "r²SCAN-D4": 5.64, "B2GP-PLYP-D3(BJ)": 5.7, "CCSD(T)": 5.63}, "agreement": "They agree on its sign, and span 0.15 eV (3% of ωB97M-V's).", "of_which_eV": {"zero-point": 0.01, "spin–orbit": 0.01}}, "the_ion's_relaxation_from_the_neutral's_structure_in_ωB97M-V_eV": -0.18, "the_orbital_that_is_emptied_in_ωB97M-V": {"percent_on": {"La 6s": 67, "La 5d": 21, "beyond the free atoms' filled and partly filled shells": 12}, "rms_radius_Å": 2.3, "without_that_electron_it_is_a": "singlet"}}, "attachment": {"vertical_electron_affinity": {"eV": {"ωB97M-V": 0.95, "PBE0-D3(BJ)": 0.9, "r²SCAN-D4": 0.75, "B2GP-PLYP-D3(BJ)": 0.96, "CCSD(T)": 1.13}, "agreement": "They agree on its sign, and span 0.38 eV (40% of ωB97M-V's).", "of_which_eV": {"spin–orbit": 0.01}}, "adiabatic_electron_affinity": {"eV": {"ωB97M-V": 0.91, "PBE0-D3(BJ)": 0.84, "r²SCAN-D4": 0.69, "B2GP-PLYP-D3(BJ)": 0.93, "CCSD(T)": 1.09}, "agreement": "They agree on its sign, and span 0.40 eV (44% of ωB97M-V's).", "of_which_eV": {"zero-point": 0.01, "spin–orbit": -0.01}}, "anion's_vertical_detachment_energy": {"eV": {"ωB97M-V": 1.02, "PBE0-D3(BJ)": 0.97, "r²SCAN-D4": 0.81, "B2GP-PLYP-D3(BJ)": 1.03, "CCSD(T)": 1.21}, "agreement": "They agree on its sign, and span 0.40 eV (39% of ωB97M-V's).", "of_which_eV": {"spin–orbit": 0.01}}, "the_ion's_relaxation_from_the_neutral's_structure_in_ωB97M-V_eV": 0.03, "the_extra_electron's_orbital_in_the_relaxed_anion_in_ωB97M-V": {"percent_on": {"La 6s": 75, "La 5d": 11, "beyond the free atoms' filled and partly filled shells": 13}, "rms_radius_Å": 2.9, "without_that_electron_it_is_a": "doublet"}}, "breaking": {"a_threshold_is": "The least energy that an electron has to bring, for two parts at rest in their lowest forms. An ion can appear later than that, since no barrier or rate of breaking is calculated, and attachment happens only at the molecule's resonances, which aren't calculated either. A negative threshold means that the step gives out energy. To break a bond into neutrals or an ion pair, an electron usually has to excite the molecule first, which can take several eV more than the energy given. Only the breaks that are listed were calculated, and another, such as one within a ligand or the loss of H2 or HX, may need less.", "breaks": [{"parts": [{"species": "LaF", "name": "lanthanum monofluoride", "spins": {"LaF": "singlet", "LaF⁺": "doublet", "LaF⁻": "doublet"}, "in_ωB97M-V_eV": {"adiabatic ionisation energy": 5.51, "adiabatic electron affinity": 0.64}}, {"species": "F", "name": "fluorine atom", "spins": {"F": "doublet", "F⁺": "triplet", "F⁻": "singlet"}, "in_ωB97M-V_eV": {"adiabatic ionisation energy": 17.43, "adiabatic electron affinity": 3.34}}], "thresholds": [{"bond dissociation energy at 0 K": "LaF2 → LaF + F", "eV": {"ωB97M-V": 6.58, "PBE0-D3(BJ)": 6.53, "r²SCAN-D4": 6.62, "B2GP-PLYP-D3(BJ)": 6.59, "CCSD(T)": 6.56}, "agreement": "They agree on its sign, and span 0.09 eV (1% of ωB97M-V's).", "of_which_eV": {"zero-point": -0.04, "spin–orbit": -0.02}}, {"dissociative ionisation": "e⁻ + LaF2 → LaF⁺ + F + 2 e⁻", "eV": {"ωB97M-V": 12.09, "PBE0-D3(BJ)": 12.08, "r²SCAN-D4": 12.19, "B2GP-PLYP-D3(BJ)": 12.2, "CCSD(T)": 12.2}, "agreement": "They agree on its sign, and span 0.12 eV (1% of ωB97M-V's).", "of_which_eV": {"zero-point": -0.04, "spin–orbit": -0.01}, "dissociation_energy_of_LaF2⁺_into_these_in_ωB97M-V_eV": 6.54}, {"dissociative ionisation": "e⁻ + LaF2 → LaF + F⁺ + 2 e⁻", "eV": {"ωB97M-V": 24.01, "PBE0-D3(BJ)": 23.96, "r²SCAN-D4": 24.14, "B2GP-PLYP-D3(BJ)": 23.96, "CCSD(T)": 23.88}, "agreement": "They agree on its sign, and span 0.26 eV (1% of ωB97M-V's).", "of_which_eV": {"zero-point": -0.04, "spin–orbit": -0.02}, "dissociation_energy_of_LaF2⁺_into_these_in_ωB97M-V_eV": 18.46}, {"dissociative attachment": "e⁻ + LaF2 → LaF⁻ + F", "eV": {"ωB97M-V": 5.95, "PBE0-D3(BJ)": 5.79, "r²SCAN-D4": 5.92, "B2GP-PLYP-D3(BJ)": 5.92, "CCSD(T)": 5.75}, "agreement": "They agree on its sign, and span 0.20 eV (3% of ωB97M-V's).", "of_which_eV": {"zero-point": -0.04, "spin–orbit": -0.07}, "dissociation_energy_of_LaF2⁻_into_these_in_ωB97M-V_eV": 6.85}, {"dissociative attachment": "e⁻ + LaF2 → LaF + F⁻", "eV": {"ωB97M-V": 3.25, "PBE0-D3(BJ)": 3.31, "r²SCAN-D4": 3.33, "B2GP-PLYP-D3(BJ)": 3.24, "CCSD(T)": 3.22}, "agreement": "They agree on its sign, and span 0.11 eV (3% of ωB97M-V's).", "of_which_eV": {"zero-point": -0.04, "spin–orbit": -0.01}, "dissociation_energy_of_LaF2⁻_into_these_in_ωB97M-V_eV": 4.16}, {"ion pair": "e⁻ + LaF2 → LaF⁺ + F⁻ + e⁻", "eV": {"ωB97M-V": 8.76, "PBE0-D3(BJ)": 8.86, "r²SCAN-D4": 8.9, "B2GP-PLYP-D3(BJ)": 8.85, "CCSD(T)": 8.85}, "agreement": "They agree on its sign, and span 0.14 eV (2% of ωB97M-V's).", "of_which_eV": {"zero-point": -0.04, "spin–orbit": -0.01}}]}], "notes": ["In ωB97M-V the lowest dissociative ionisation here is e⁻ + LaF2 → LaF⁺ + F + 2 e⁻, at 12.09 eV. It's the lowest in the other methods too.", "In ωB97M-V the lowest dissociative attachment here is e⁻ + LaF2 → LaF + F⁻, at 3.25 eV. It's the lowest in the other methods too."]}, "structures": [{"species": "LaF2", "spin": "doublet", "⟨S²⟩_in_ωB97M-V": 0.75, "in_ωB97X-D3(BJ)": {"parts": [{"part": "La", "count": 1, "Hirshfeld_charge_e": 0.76, "Hirshfeld_spin": 0.99}, {"part": "F", "count": 2, "distances_Å": {"La–F": 2.123}, "Hirshfeld_charge_e": -0.38, "Hirshfeld_spin": 0.01}], "angles_degrees": {"F–La–F": [112]}, "zero_point_energy_eV": 0.074, "harmonic_wavenumbers_cm⁻¹": "114 531 544", "atoms_Å": "La 0.000 0.000 0.000; F -1.973 -0.622 0.474; F 0.982 -1.368 -1.292"}}, {"species": "LaF2⁺", "spin": "singlet", "starts_relaxed": {"by the learned potential": 22, "by DFT": 7}, "in_ωB97X-D3(BJ)": {"parts": [{"part": "La", "count": 1, "Hirshfeld_charge_e": 1.62}, {"part": "F", "count": 2, "distances_Å": {"La–F": 2.06}, "Hirshfeld_charge_e": -0.31}], "angles_degrees": {"F–La–F": [111]}, "zero_point_energy_eV": 0.083, "harmonic_wavenumbers_cm⁻¹": "129 600 617", "atoms_Å": "La 0.000 0.000 0.000; F -1.897 -0.568 0.569; F 0.843 -1.409 -1.245"}}, {"species": "LaF2⁻", "spin": "singlet", "spins_relaxed": ["singlet", "triplet"], "electronic_energies_of_other_low_spins_over_this_one_eV": {"triplet": {"ωB97M-V": 0.63, "PBE0-D3(BJ)": 0.32, "r²SCAN-D4": 0.18, "B2GP-PLYP-D3(BJ)": 0.53}}, "starts_relaxed": {"by the learned potential": 36, "by DFT": 14}, "in_ωB97X-D3(BJ)": {"parts": [{"part": "La", "count": 1, "Hirshfeld_charge_e": -0.16}, {"part": "F", "count": 2, "distances_Å": {"La–F": 2.168}, "Hirshfeld_charge_e": -0.42}], "angles_degrees": {"F–La–F": [109]}, "zero_point_energy_eV": 0.066, "harmonic_wavenumbers_cm⁻¹": "108 472 487", "atoms_Å": "La 0.000 0.000 0.000; F -2.008 -0.597 0.558; F 0.861 -1.498 -1.309"}}], "notes_on_the_results": {"doubts": ["In ωB97M-V, LaF is a mixture of spins (⟨S²⟩ is 0.21, against 0.00 for a pure singlet), and no energy is corrected for that.", "In the reference determinant of B2GP-PLYP-D3(BJ), LaF⁻ is a mixture of spins (⟨S²⟩ is 0.90, against 0.75 for a pure doublet), which makes B2GP-PLYP-D3(BJ) less sure.", "With the spin–orbit shift, which the relaxation lacks, the relaxed LaF2⁻ is 0.05 eV higher than at the neutral's structure, so it may not be the lowest form."]}, "run_times": ["ωB97X-D3(BJ) relaxations of a neutral species, with its vibrations, and its single points in four functionals and with spin–orbit coupling, and its ions at that structure, its Hartree–Fock orbitals and its dipole in small fields, in PySCF, 3 runs (1 to 3 atoms): 14 to 340 s each on 4 vCPUs (AMD EPYC).", "CCSD(T) in a quadruple-zeta basis, in PySCF, 3 runs (3 atoms): 55 to 306 s each on 8 vCPUs (AMD EPYC).", "search over the ions' shapes, conformers and spins, with the learned potential OrbMol-v2 (3 atoms): 21 s on 4 vCPUs (AMD EPYC).", "ωB97X-D3(BJ) relaxations of a cation, with its vibrations, and its single points in four functionals and with spin–orbit coupling, in PySCF, 3 runs (1 to 3 atoms): 10 to 113 s each on 4 vCPUs (AMD EPYC).", "ωB97X-D3(BJ) relaxations of an anion, with its vibrations, and its single points in four functionals and with spin–orbit coupling, in PySCF, 3 runs (1 to 3 atoms): 13 to 347 s each on 4 vCPUs (AMD EPYC).", "CCSD(T) in a quadruple-zeta basis, in PySCF, 6 runs (1 to 2 atoms): 7 to 211 s each on 4 vCPUs (AMD EPYC)."]}